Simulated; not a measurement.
{"material": "amorphous In₇₄Si₁₈Sn₈ oxide", "family": "amorphous oxide semiconductors", "design": {"base": "In", "second": "Si", "second_percent": 18, "third": "Sn", "third_percent": 8, "fourth": null, "fourth_percent": 0}, "nominal_atomic_percent": {"In": 28.14, "O": 61.98, "Si": 6.84, "Sn": 3.04}, "method": "One cell of this glass, which learned potentials quenched from the melt and DFT then relaxed. One cell's values scatter about the glass's. Springs kept the hot anions from pairing. So fast a quench leaves more disorder than a real glass has, and the composition may really crystallise or unmix. VASP then calculated the cells in r²SCAN+rVV10 at one k-point, without spin. A learned potential proposes how the ions follow a strain or a field, and directions in which it slides are pinned. That can leave one cell's modulus a fifth too high. The moduli are Voigt's averages, an upper bound. Neighbours are counted within 1.32 times the cation's usual distance to its three nearest anions, and their means are over the cations. The mean bond length averages each kind of bond's median. The formation energy is from the elements' crystals and molecules, with no correction. The electrons' responses are plain r²SCAN's. The spectrum is of independent electrons on a finer mesh, with the empty bands raised by HSE06's shift. Tauc's line is fitted where α is 30,000 to 200,000 per cm, and no gap is given where it ends well below the cells' lowest transitions. The index is at 633 nm, from ε∞ in a finite field, with that spectrum's dispersion.", "check_against_measurements": {"summary": "Against measurements on dense films and bulk glasses of oxides and oxynitrides, this method's mean error, and its root-mean-square error in a change, were: density 1% low and 5% (45 cases); Young's modulus 18% low and 21% (29 cases); index 1% high and 3% (34 cases); dielectric constant κ 3% low and 37% (76 cases); Tauc gap 13% low and 23% (31 cases, and 1 with no value). Over amorphous materials of all sorts, they were 1% high and 2% for 50 bond lengths, and 1% high and 13% for 53 coordination numbers. No formation energy or thermal conductivity was compared.", "properties": {"density": {"bar": "met", "least_change_taken_as_resolved": "12%"}, "Young's modulus": {"bar": "missed, with an error in a change of 21% (23% among films), against a bar of 11% and 64% for predicting no change", "least_change_taken_as_resolved": "26%"}, "refractive index": {"bar": "missed, with an error in a change of 4.1% among films, against a bar of 3.5% and 19% for predicting no change", "least_change_taken_as_resolved": "7%"}, "dielectric constant κ": {"bar": "missed, with an error in a change of 37% (45% among films), against a bar of 15% and 90% for predicting no change", "least_change_taken_as_resolved": "57%"}, "mean bond length": {"bar": "missed, with an error in a change of 2.7% among films, against a bar of 2% and 22% for predicting no change", "least_change_taken_as_resolved": "4%"}, "mean coordination number": {"bar": "missed, with an error in a change of 13% (15% among films), against a bar of 10% and 69% for predicting no change", "least_change_taken_as_resolved": "17%"}}}, "atoms_in_the_cell": {"In": 28, "O": 60, "Si": 6, "Sn": 3}, "density_g_per_cm3": 6.291, "youngs_modulus_gpa": 125.159, "mean_coordination": 5.622, "mean_bond_length_angstrom": 2.107, "formation_energy_ev_per_atom": -2.006, "bulk_modulus_gpa": 121.674, "shear_modulus_gpa": 47.103, "failures": [], "structure_from_the_learned_potential": {"cubic_cell_side_angstrom": 10.759, "positions_angstrom": {"In": [[5.453, 7.481, 0.115], [3.725, 4.17, 5.156], [0.446, 4.474, 8.237], [0.071, 7.79, 7.129], [5.981, 4.34, 8.027], [0.462, 5.41, 4.83], [7.558, 9.447, 8.213], [0.063, 0.788, 1.729], [4.639, 6.618, 3.162], [7.882, 1.317, 3.201], [2.031, 4.198, 2.47], [10.567, 10.174, 9.704], [5.951, 1.275, 6.186], [5.714, 9.649, 3.781], [6.257, 4.341, 0.363], [5.943, 1.127, 9.978], [0.447, 8.364, 2.881], [9.333, 10.098, 5.335], [2.142, 1.435, 9.957], [2.896, 0.904, 3.858], [3.156, 9.504, 1.21], [0.221, 2.209, 4.701], [9.14, 4.272, 2.567], [7.598, 4.32, 5.201], [2.547, 8.539, 5.29], [4.333, 9.541, 8.496], [8.7, 6.453, 10.224], [1.536, 7.055, 10.367]], "O": [[5.383, 5.851, 1.414], [1.205, 0.537, 8.29], [1.58, 10.603, 0.427], [4.505, 8.044, 4.897], [1.674, 3.711, 4.606], [8.761, 8.607, 9.805], [5.896, 8.378, 7.467], [7.663, 2.539, 6.75], [2.668, 5.771, 9.12], [9.619, 3.028, 8.447], [8.356, 5.923, 3.64], [3.973, 0.621, 1.977], [9.305, 8.518, 3.675], [2.961, 5.671, 3.774], [5.998, 0.221, 8.0], [1.744, 7.89, 1.438], [4.574, 4.156, 9.695], [0.675, 9.701, 6.17], [3.144, 2.815, 0.621], [0.689, 8.454, 9.021], [6.878, 7.901, 4.251], [2.365, 7.396, 7.086], [8.444, 4.461, 0.502], [10.474, 5.762, 6.812], [3.92, 2.974, 3.12], [2.34, 4.728, 6.824], [8.808, 0.491, 8.356], [2.13, 9.681, 3.485], [6.709, 6.076, 9.759], [1.89, 3.417, 9.339], [7.351, 0.139, 5.003], [9.971, 1.321, 6.289], [3.109, 10.023, 6.878], [4.7, 0.412, 4.734], [5.716, 2.4, 1.082], [10.598, 5.824, 9.794], [7.875, 7.629, 1.623], [2.476, 5.213, 0.669], [7.841, 0.755, 0.005], [7.042, 10.396, 2.341], [6.29, 9.348, 10.29], [9.668, 3.865, 4.72], [10.606, 1.487, 10.438], [3.997, 0.469, 9.78], [9.888, 0.588, 3.718], [7.247, 5.585, 6.819], [6.988, 3.002, 9.493], [0.21, 5.268, 2.633], [8.92, 8.683, 6.789], [5.06, 3.162, 6.448], [3.649, 8.291, 10.115], [1.9, 1.241, 5.713], [0.799, 7.456, 4.782], [7.293, 3.249, 3.467], [9.931, 9.733, 1.143], [4.798, 8.49, 2.11], [5.568, 5.437, 4.718], [1.353, 1.976, 2.786], [9.231, 2.299, 1.745], [4.606, 5.948, 7.309]], "Si": [[8.988, 1.845, 7.443], [4.24, 2.203, 1.712], [1.679, 0.074, 6.831], [3.014, 4.32, 10.173], [8.122, 7.465, 3.276], [3.007, 6.002, 7.537]], "Sn": [[5.915, 6.978, 6.047], [8.862, 2.506, 10.434], [7.94, 9.57, 0.757]]}}, "structure_relaxed_by_dft": {"cubic_cell_side_angstrom": 10.745, "positions_angstrom": {"In": [[5.442, 7.462, 0.113], [3.719, 4.165, 5.157], [0.445, 4.465, 8.223], [0.058, 7.783, 7.124], [5.981, 4.33, 8.02], [0.444, 5.409, 4.832], [7.541, 9.433, 8.197], [0.07, 0.787, 1.733], [4.628, 6.612, 3.156], [7.867, 1.319, 3.186], [2.024, 4.206, 2.47], [10.547, 10.155, 9.693], [5.934, 1.271, 6.179], [5.704, 9.639, 3.781], [6.265, 4.335, 0.373], [5.928, 1.125, 9.965], [0.445, 8.344, 2.873], [9.314, 10.082, 5.321], [2.139, 1.435, 9.943], [2.889, 0.907, 3.854], [3.152, 9.492, 1.211], [0.214, 2.21, 4.691], [9.133, 4.27, 2.552], [7.585, 4.316, 5.184], [2.543, 8.519, 5.281], [4.319, 9.522, 8.482], [8.697, 6.445, 10.188], [1.56, 7.058, 10.342]], "O": [[5.361, 5.829, 1.411], [1.194, 0.536, 8.284], [1.58, 10.591, 0.434], [4.501, 8.035, 4.894], [1.664, 3.715, 4.607], [8.749, 8.592, 9.782], [5.882, 8.361, 7.46], [7.642, 2.543, 6.739], [2.698, 5.756, 9.118], [9.606, 3.025, 8.438], [8.357, 5.915, 3.642], [3.975, 0.621, 1.977], [9.293, 8.514, 3.668], [2.952, 5.672, 3.782], [5.986, 0.221, 7.992], [1.748, 7.875, 1.437], [4.586, 4.133, 9.688], [0.66, 9.689, 6.162], [3.153, 2.819, 0.624], [0.696, 8.45, 9.005], [6.874, 7.895, 4.255], [2.36, 7.384, 7.087], [8.454, 4.465, 0.487], [10.445, 5.759, 6.808], [3.924, 2.973, 3.13], [2.322, 4.713, 6.827], [8.792, 0.491, 8.345], [2.116, 9.674, 3.474], [6.701, 6.065, 9.737], [1.893, 3.412, 9.33], [7.335, 0.138, 4.998], [9.953, 1.322, 6.275], [3.098, 10.006, 6.867], [4.688, 0.419, 4.728], [5.727, 2.395, 1.09], [10.6, 5.826, 9.772], [7.868, 7.612, 1.619], [2.479, 5.212, 0.675], [7.827, 0.748, 0.008], [7.037, 10.373, 2.342], [6.273, 9.328, 10.277], [9.646, 3.854, 4.712], [10.601, 1.492, 10.426], [3.985, 0.464, 9.77], [9.874, 0.588, 3.706], [7.243, 5.573, 6.812], [6.988, 2.987, 9.484], [0.207, 5.283, 2.629], [8.891, 8.664, 6.773], [5.029, 3.146, 6.461], [3.636, 8.274, 10.1], [1.889, 1.243, 5.705], [0.791, 7.449, 4.778], [7.277, 3.252, 3.447], [9.92, 9.713, 1.137], [4.798, 8.479, 2.1], [5.569, 5.424, 4.701], [1.356, 1.989, 2.778], [9.218, 2.298, 1.738], [4.602, 5.923, 7.273]], "Si": [[8.97, 1.847, 7.43], [4.247, 2.205, 1.719], [1.669, 0.075, 6.821], [3.023, 4.311, 10.167], [8.113, 7.455, 3.273], [3.008, 5.988, 7.53]], "Sn": [[5.918, 6.968, 6.034], [8.853, 2.495, 10.414], [7.928, 9.552, 0.755]]}}, "run_times": ["melt and quench on the learned potential PET-MAD-S 1.6 (with VASP's single points, to correct its pressure), 6 runs (97 to 100 atoms): 3,227 to 6,324 s each on 16 vCPUs (AMD EPYC, Intel Xeon).", "r²SCAN+rVV10 relaxation in VASP, 6 runs (97 to 100 atoms): 431 to 2,457 s each on 16 vCPUs (AMD EPYC, Intel Xeon).", "r²SCAN response to a field in VASP, 4 runs (100 atoms): 1,281 to 2,955 s each on 16 vCPUs (AMD EPYC, Intel Xeon).", "r²SCAN+rVV10 force constants in VASP, 4 runs (100 atoms): 773 to 1,322 s each on 16 vCPUs (AMD EPYC, Intel Xeon).", "r²SCAN+rVV10 elastic constants in VASP, 6 runs (97 to 100 atoms): 1,184 to 2,713 s each on 16 vCPUs (AMD EPYC, Intel Xeon).", "HSE06 levels in VASP, 4 runs (100 atoms): 223 to 274 s each on 16 vCPUs (AMD EPYC).", "r²SCAN optical spectrum in VASP, 4 runs (100 atoms): 1,318 to 1,742 s each on 16 vCPUs (AMD EPYC)."]}